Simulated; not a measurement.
{"formula": "K4SnSb2F14", "space_group": "P-1", "property": "refractive index and optical absorption", "method": {"name": "r²SCAN by independent particles, moved to HSE06's gap, without excitons, local fields, phonons or spin–orbit coupling", "program": "dft", "known_error": "In our tests on 54 crystals with direct gaps over 1.2 eV, it missed the refractive index measured below the gap by 3% on average, while Abbe numbers were about a quarter too high, and absorption near the edge was often only half the measured."}, "notes": ["If p, d or f levels of Sb form a band edge, spin–orbit coupling mixes them, which can brighten a weak or forbidden transition, though not one that parity forbids, and can shrink the spread between polarisations.", "The onsets rest on HSE06's gap, which is too narrow in such halides, and leave out excitons, which lower a real edge and so take back part of that error. In our tests on five, that gap lay from 1.5 eV under the measured edge of absorption to 0.3 above it.", "Coordinates of k are in the reciprocal axes of the conventional cell.", "The remaining notes are on the crystal's structure and ground state.", "The gap of a halide in r²SCAN is typically 25 to 35% too narrow, by our tests."], "structure": {"cell": {"a": 6.728, "b": 7.431, "c": 7.586, "alpha": 92.57, "beta": 91.72, "gamma": 115.79}, "sites": [["K", "2i", 0.1481, 0.2665, 0.5855], ["K", "2i", 0.2844, 0.5519, 0.1434], ["Sn", "1a", 0, 0, 0], ["Sb", "2i", 0.3965, 0.8136, 0.6892], ["F", "2i", 0.061, 0.7697, 0.0546], ["F", "2i", 0.0803, 0.623, 0.6716], ["F", "2i", 0.1481, 0.1381, 0.2293], ["F", "2i", 0.2772, 0.9377, 0.4948], ["F", "2i", 0.2803, 0.1272, 0.8801], ["F", "2i", 0.4027, 0.5719, 0.8134], ["F", "2i", 0.4304, 0.662, 0.484]], "relaxed_in": "r²SCAN", "starting_structure": "a measured one from the Crystallography Open Database"}, "values": {"refractive_index_at_long_wavelengths": 1.52, "electronic_permittivity": 2.31, "refractive_index_at_589_nm": 1.54, "refractive_index_at_589_nm_by_polarisation": {"at 51° from c": 1.51, "at 11° from a": 1.54, "at 41° from c": 1.55}, "birefringence_at_long_wavelengths": 0.043, "birefringence_at_589_nm": 0.046, "abbe_number": 51, "onset_of_direct_absorption_at_1_per_μm_eV": 5.89, "onset_above_band_gap_eV": 0.15, "onset_of_direct_absorption_at_10_per_μm_eV": 6.19, "direct_absorption_at_589_nm_per_μm": 0, "efficiency_of_an_ideal_solar_cell_0.5_μm_thick_by_direct_absorption_percent": 0.0}, "ground_state": {"method": "r²SCAN", "program": "dft", "energy_above_hull_meV_per_atom": 0, "magnetic_order": "none"}, "notes_on_the_results": {"notes": ["Every transition is moved up by 0.91 eV, which makes the least direct gap 5.73 eV, as in HSE06. That is also its band gap.", "The transition across r²SCAN's least direct gap, at the zone-boundary point k = (0.5, −0.5, 0), is forbidden or nearly so: its Kane energy 2|p|²/m is under 0.01 eV. The first transition at that point whose mean Kane energy is 1 eV or more lies 0.44 eV higher.", "Some polarisation reaches 1 per μm at 5.83 eV, and at 6.14 eV all of them do, a spread of 0.31 eV. The first polarisation lies at 13° from a and the last perpendicular to the ac plane, 85° apart.", "Up to 13 eV, the mean ε₂, smoothed, has peaks of 1.2 at 6.7 eV, 2.9 at 8.1 eV, 2.6 at 8.7 eV and 1.6 at 10.6 eV."]}, "run_times": {"this_property": ["HSE06 single point with band energies (21 atoms, 3×3×3 k-mesh, bands at 7 k-points): 31 s on 16 vCPUs (AMD EPYC).", "r²SCAN single point with independent-particle optics, 2 runs (21 atoms, 60 k-points): 18 s (1 k-point for the optics, 43 empty bands) and 3.8 min (70 empty bands) on 16 vCPUs (AMD EPYC).", "Together these used 74 vCPU-minutes."]}}